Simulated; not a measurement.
{"property": "how strain changes a hop's barrier", "host": "cuprite Cu2O", "formula": "Cu2O", "defect": "an interstitial Sn", "symbol": "Sn_i", "method": "Plane-wave PAW DFT, in a supercell of 120 sites with one k-point away from Γ, Gaussian smearing of 0.01 eV and no symmetry, at 0 K and without vibrations, dispersion or spin–orbit coupling. The starts are the lowest form and the highest saddle of the lowest path for long-range travel that a search with elastic bands had found in r²SCAN, without strain and with an older build. r²SCAN relaxed the atoms to 0.005 eV/Å without strain, and to 0.01 at each strain of the series. The saddle, to twice those forces, came from a minimum-mode search that tested its curvature and order once but not its ends, and was mostly followed by relaxations across that mode and our own Newton steps along it. HSE06 and PBEsol each moved the atoms again, without strain. Each method has its own lattice and elastic constants, and its cutoff's middle is 570 eV in r²SCAN, 510 eV in HSE06 and 510 eV in PBEsol. Each relaxed cell was searched for lower electronic states. A strained one starts from the unstrained structure and magnetic order, so another form may come lower under strain. Dipoles come from the stress less the perfect supercell's, averaged over the defect's own symmetry. Charged formation energies have Kumagai and Oba's correction, with r²SCAN's static permittivity and its slope in the strain. Their dipoles take the band edge's own slope, in place of the program's estimated offset. A barrier is a plain difference of energies.", "known_error": "This kind missed its check against measurements. The main methods missed five measured migration volumes, all small, by 93% of their mean size on average. Only one was in a host with a gap, germanium, where r²SCAN has the right sign but over twice the size. No saddle's anisotropy was checked. A migration volume can depend on the supercell's size, mostly in oxides and Ge. In r²SCAN a larger supercell changed 13 of 77 migration volumes by over 10% and 0.5 Å³, with a median of 19% among those. Ten of them were among the 32 in oxides, and two among the five in Ge.", "definitions": "Strain and stress are positive in tension. The conventional cell's a lies along x and its b in the plane of x and y, and tensors are listed as xx, yy, zz, yz, xz and xy. The elastic dipole is minus the formation energy's slope in the strain, with the atoms' chemical potentials fixed. The relaxation volume is that energy's slope in the pressure, where 1 Å³ is 6.24 meV/GPa. It's the crystal's change of volume at a fixed number of sites. An atom's listed neighbours are only its nearest, and may leave out bonds that are over about a tenth longer. A charged defect's values depend on where its electrons go, and have the Fermi level tied to the valence band's top unless they name the conduction band. Where a strain splits either edge, dipoles and slopes take its mean. The barrier is the saddle's energy over the lowest form's, which needn't lie beside it, and leaves out the defect's formation. The migration dipole is the saddle's less the mean over the lowest form's orientations, and a positive migration volume means that pressure raises the barrier. Under biaxial strain the crystal is a film on the named plane with a free face, and under uniaxial stress a bar along the named direction with free sides, both by linear elasticity. Slopes are for the printed orientation under each equivalent plane or direction. The series takes at each sign the one that lowers the energy most, as if the defect could turn, and does so for the form and the saddle separately, so it gives the easiest copy of this hop, which needn't be enough for long-range travel. The barrier's slopes hold only while a strain splits the lowest form's orientations by less than kT.", "notes": ["In its lowest form the added Sn has taken a site of Cu, and the lattice nearby has made room for the Cu that it ousted.", "Another path's top lay within 0.15 eV of this saddle, and could come lower under strain.", "This charge needn't be the stable one at a given Fermi level."], "host_crystal": {"space_group": "Pn-3m", "a_b_c_Å": {"r²SCAN": [4.247, 4.247, 4.247], "HSE06": [4.282, 4.282, 4.282], "PBEsol": [4.224, 4.224, 4.224]}, "volume_per_atom_Å3": {"r²SCAN": 12.77, "HSE06": 13.08, "PBEsol": 12.56}, "bulk_modulus_GPa": {"r²SCAN": 128, "HSE06": 114, "PBEsol": 132}, "elastic_constants_in_r²SCAN_GPa": {"C11": 140, "C12": 122, "C44": 6}, "band_gap_eV": {"r²SCAN": 0.79, "HSE06": 1.97, "PBEsol": 0.56}, "gap_under_pressure_meV_per_GPa": {"r²SCAN": 18.2, "HSE06": 23.9, "PBEsol": 18.3}}, "lowest_form": {"charge": 2, "net_spin_μB": 0, "structure_in_r²SCAN": {"point_group_within_0.1_Å": "1", "in_words": "One Sn has 1 O at 2.13 Å, 1 Cu at 2.56 Å, 2 Cu at 2.74 to 2.75 Å and 1 Cu at 2.96 Å, and lies 0.53 Å from a site of Cu, which in the perfect crystal has 2 neighbours at a mean 1.84 Å. One O has 4 Cu at 1.83 to 1.95 Å, and lies 0.59 Å from a site of O, which in the perfect crystal has 4 neighbours at a mean 1.84 Å. One Cu lies between the sites, with 2 O at 1.95 to 2.00 Å, 5 Cu at 2.43 to 2.47 Å and 1 Sn at 2.56 Å. The host's other largest moves are Cu by 0.49 Å, Cu by 0.45 Å, O by 0.36 Å and Cu by 0.31 Å.", "nearest_atoms_Å": ["O -0.83 -0.46 0.87", "Cu 0.48 -1.04 -0.45", "Sn 0.34 1.51 -0.43", "Cu -1.76 0.82 1.78", "Cu 0.34 -1.35 2.00", "Cu -1.97 -1.30 -0.31", "O 1.60 -2.22 -1.62", "O 1.79 2.21 -1.83", "Cu 2.90 -1.23 -0.64", "Cu 0.64 -1.19 -2.88", "Cu 0.63 -3.49 -0.61", "Cu 0.48 3.25 1.69", "Cu -1.72 3.31 -0.51", "Cu -1.61 1.06 -2.60"]}, "Bader_charges_and_volumes_in_r²SCAN": "Sn +0.87 e and 20.6 Å³; O -1.14 e and 10.0 Å³; Cu +0.36 e and 12.8 Å³; the perfect host's Cu +0.57 e and 13.9 Å³; the perfect host's O -1.15 e and 10.5 Å³", "elastic_dipole_eV": {"r²SCAN": [16.7, 17.1, 16.5, -0.8, -1.4, 0.4], "HSE06": [16.9, 17.3, 16.9, -1.3, -1.3, 1.3], "PBEsol": [15.6, 15.7, 15.3, -0.3, -1.5, -0.2]}, "relaxation_volume_Å3": {"r²SCAN": 21.0, "HSE06": 24.0, "PBEsol": 18.9}, "relaxation_volume_with_the_Fermi_level_at_the_conduction_band_Å3": {"r²SCAN": 26.9, "HSE06": 31.6, "PBEsol": 24.7}}, "saddle": {"charge": 2, "net_spin_μB": 0, "structure_in_r²SCAN": {"point_group_within_0.1_Å": "1", "in_words": "One Sn lies between the sites, with 1 O at 2.31 Å, 3 O at 2.49 to 2.67 Å, 2 Cu at 2.50 to 2.53 Å and 4 Cu at 2.72 to 2.80 Å. One Cu lies between the sites, with 2 O at 1.98 to 1.99 Å, 1 Cu at 2.42 Å, 1 Sn at 2.53 Å and 4 Cu at 2.64 to 2.80 Å. One Cu lies between the sites, with 1 O at 2.05 Å, 1 O at 2.31 Å, 1 Cu at 2.32 Å, 1 Sn at 2.50 Å and 4 Cu at 2.55 to 2.70 Å. A site of Cu, which in the perfect crystal has 2 neighbours at a mean 1.84 Å, is empty, with 2 O at 1.84 to 1.93 Å from its middle. A site of Cu, which in the perfect crystal has 2 neighbours at a mean 1.84 Å, is empty, with 1 O at 1.83 Å and 1 O at 2.00 Å from its middle. The host's other largest moves are Cu by 0.45 Å.", "nearest_atoms_Å": ["Cu -1.69 -1.79 -0.09", "Cu 1.72 1.91 0.08", "Sn 0.04 0.06 -0.01", "O 2.12 -0.10 -1.00", "O -0.13 -2.35 1.01", "O -2.37 -0.24 -1.13", "O 0.03 2.25 1.19", "Cu 3.49 3.40 0.03", "Cu -3.41 -3.48 -0.07", "Cu 1.07 3.17 -2.04", "Cu 3.21 1.06 2.06", "Cu 1.10 3.29 2.25", "Cu -1.17 -3.39 -2.11", "Cu 3.12 1.03 -2.05", "Cu -3.25 -1.17 2.03", "Cu -1.33 0.94 -2.17", "Cu 1.01 -1.34 2.13", "Cu -3.39 -1.28 -2.23", "Cu -1.11 1.21 2.26", "Cu -1.13 -3.37 2.15"]}, "Bader_charges_and_volumes_in_r²SCAN": "Sn +1.01 e and 18.4 Å³; Cu +0.50 e and 12.3 Å³; Cu +0.39 e and 12.4 Å³", "elastic_dipole_eV": {"r²SCAN": [10.3, 10.7, 6.3, 0.5, 0.6, 3.3], "HSE06": [10.7, 10.9, 8.0, 0.4, 0.5, 2.7], "PBEsol": [9.0, 9.6, 5.3, 0.8, 0.8, 3.5]}, "relaxation_volume_Å3": {"r²SCAN": 11.4, "HSE06": 13.9, "PBEsol": 9.7}, "relaxation_volume_with_the_Fermi_level_at_the_conduction_band_Å3": {"r²SCAN": 17.3, "HSE06": 21.5, "PBEsol": 15.6}}, "hop": {"largest_moves_between_its_ends": "Sn by (1.9, 1.1, 0.0) Å, Cu by (-0.1, 1.9, -0.1) Å and Cu by (-0.1, 1.9, 0.1) Å", "barrier_eV": {"r²SCAN": 0.52, "HSE06": 0.59, "PBEsol": 0.33}, "migration_dipole_eV": {"r²SCAN": [-6.5, -6.1, -10.5, 0.5, 0.6, 3.3], "HSE06": [-6.3, -6.1, -9.1, 0.4, 0.5, 2.7], "PBEsol": [-6.5, -5.9, -10.3, 0.8, 0.8, 3.5]}, "migration_volume_Å3": {"r²SCAN": -9.6, "HSE06": -10.1, "PBEsol": -9.2}, "slopes_of_the_barrier": {"meV_per_%_of_biaxial_strain": {"(0 0 1)": {"r²SCAN": -58, "HSE06": -29, "PBEsol": -56}, "(0 1 0)": {"r²SCAN": 64, "HSE06": 50, "PBEsol": 64}, "(1 0 0)": {"r²SCAN": 52, "HSE06": 44, "PBEsol": 47}}, "meV_per_%_of_strain_under_uniaxial_stress": {"[1 1 0]": {"r²SCAN": -65, "HSE06": -46, "PBEsol": -68}, "[1 0 1], [0 1 1]": {"r²SCAN": 3, "HSE06": 10, "PBEsol": -5}, "[1 0 -1]": {"r²SCAN": 23, "HSE06": 23, "PBEsol": 23}, "[1 -1 0]": {"r²SCAN": 41, "HSE06": 26, "PBEsol": 51}, "[0 1 -1]": {"r²SCAN": 19, "HSE06": 21, "PBEsol": 20}}}, "classical_rates_with_an_assumed_prefactor_of_1e13_per_s": {"at_400_°C": {"log10_of_hops_per_s": {"r²SCAN": 9.1, "HSE06": 8.6, "PBEsol": 10.5}, "factor_at_1_GPa_of_pressure": {"r²SCAN": 2.8, "HSE06": 3.0, "PBEsol": 2.7}, "range_of_the_methods_in_decades": 1.9}}}, "agreement_of_the_methods": "Each of the defect's volumes and slopes has 3 methods. Of the 13 that aren't close to zero, they differ on the sign of 1 (the uniaxial slope for the barrier on [1 0 1]), and their range is a median 23% of the largest size.", "series_in_r²SCAN": {"hydrostatic_pressure": {"volume_change_%": [-1.5, 0.0, 1.5], "pressure_GPa": [1.99, 0.0, -1.85], "lowest_form": {"mean_distance_from_Sn_to_its_1_nearest_O_Å": [2.133, 2.132, 2.132]}, "saddle": {"mean_distance_from_Sn_to_its_2_nearest_O_Å": [2.382, 2.401, 2.421]}, "barrier_eV": [0.402, 0.522, 0.634]}, "biaxial_strain_on_(0 0 1)_unless_another_is_named": {"strain_%": [-2.0, -1.0, 0.0, 1.0, 2.0], "stress_GPa": [-0.95, -0.48, 0.0, 0.48, 0.97], "volume_change_per_unit_strain": 0.25, "lowest_form": {"plane": ["(0 1 0)", "(0 1 0)", null, "(0 0 1)", "(0 0 1)"], "mean_distance_from_Sn_to_its_1_nearest_O_Å": [2.129, 2.131, 2.132, 2.132, 2.132]}, "saddle": {"plane": ["(0 1 0)", "(0 1 0)", null, "(0 0 1)", "(0 0 1)"], "mean_distance_from_Sn_to_its_2_nearest_O_Å": [2.412, 2.4, 2.401, 2.407, 2.414]}, "barrier_eV": [0.39, 0.46, 0.522, 0.47, 0.419]}, "uniaxial_stress_along_[1 1 0]_unless_another_is_named": {"strain_%": [-1.0, 0.0, 1.0], "stress_GPa": [-0.2, 0.0, 0.2], "volume_change_per_unit_strain": 0.05, "lowest_form": {"direction": ["[1 0 1]", null, "[1 0 -1]"], "mean_distance_from_Sn_to_its_1_nearest_O_Å": [2.133, 2.132, 2.133]}, "saddle": {"direction": ["[1 -1 0]", null, "[1 1 0]"], "mean_distance_from_Sn_to_its_2_nearest_O_Å": [2.4, 2.401, 2.401]}, "barrier_eV": [0.505, 0.522, 0.48]}}, "run_times": ["r²SCAN relaxation and search for lower states of the perfect supercell, in the DFT code (120 atoms): 319 s on 8 vCPUs (AMD EPYC).", "r²SCAN relaxation and search for lower states, in the DFT code (121 atoms): 476 s on 8 vCPUs (Intel Xeon).", "r²SCAN relaxations and searches for lower states under strain of the perfect supercell, in the DFT code, 7 runs (120 atoms): 591 to 1,272 s each on 8 vCPUs (AMD EPYC, Intel Xeon).", "r²SCAN relaxations and searches for lower states under strain, in the DFT code (121 atoms): 3,470 s on 8 vCPUs (AMD EPYC).", "r²SCAN saddle search and search for lower states, in the DFT code (121 atoms): 1,104 s on 8 vCPUs (Intel Xeon).", "r²SCAN saddle searches and searches for lower states under strain, in the DFT code (121 atoms): 3,516 s on 8 vCPUs (AMD EPYC).", "HSE06 relaxation and search for lower states of the perfect supercell, in the DFT code (120 atoms): 37 s on one H200.", "HSE06 relaxation and search for lower states, in the DFT code (121 atoms): 38 s on one H200.", "HSE06 saddle search and search for lower states, in the DFT code (121 atoms): 36 s on one H200.", "PBEsol relaxation and search for lower states of the perfect supercell, in the DFT code (120 atoms): 108 s on 8 vCPUs (AMD EPYC).", "PBEsol relaxation and search for lower states, in the DFT code (121 atoms): 157 s on 8 vCPUs (Intel Xeon).", "PBEsol saddle search and search for lower states, in the DFT code (121 atoms): 145 s on 8 vCPUs (AMD EPYC)."]}